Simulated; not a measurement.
{"formula": "HgAl2TeSe3", "space_group": "P1", "property": "Bader charges", "method": {"name": "r²SCAN+rVV10, with Bader's analysis of the density", "program": "our DFT code", "known_error": "In our tests on over 100 crystals, our DFT code's and VASP's mean charges of an element differed by 0.01 e in the median, and by about 0.3 e at most, in perchlorates, where our DFT code's match a calculation with all the electrons."}, "notes": ["A Bader charge is not an oxidation state: in a salt it's usually smaller, and in an alloy it also counts how the atoms share the space.", "Our own script averages the atoms' charges, and gives any maximum of the density on a bond between two like atoms of a non-metal or metalloid to those atoms.", "The values leave out spin–orbit coupling.", "The remaining notes are on the crystal's structure and ground state.", "The gap in r²SCAN+rVV10 is typically 20 to 30% too narrow, by our tests.", "With spin–orbit coupling a gap in r²SCAN+rVV10 is usually too narrow, so it needn't be nearer the real one than the gap without."], "values": {"mean_charges_e": {"Hg": 0.36, "Al": 2.17, "Te": -0.97, "Se": -1.24}, "mean_basin_volumes_Å3": {"Hg": 26.6, "Al": 6.8, "Te": 42.0, "Se": 36.1}}, "structure": {"cell": {"a": 5.852, "b": 5.915, "c": 6.811, "alpha": 114.11, "beta": 114.37, "gamma": 91.34}, "sites": [["Hg", "1a", 0, 0, 0], ["Al", "1a", 0.2392, 0.737, 0.4954], ["Al", "1a", 0.4991, 0.5194, 0.0155], ["Te", "1a", 0.6056, 0.1471, 0.7153], ["Se", "1a", 0.1328, 0.5971, 0.739], ["Se", "1a", 0.4052, 0.4097, 0.2806], ["Se", "1a", 0.871, 0.8688, 0.2816]], "relaxed_in": "r²SCAN+rVV10", "starting_structure": "a calculated one from the Open Quantum Materials Database"}, "ground_state": {"method": "r²SCAN+rVV10", "program": "our DFT code", "energy_above_hull_meV_per_atom": 43, "magnetic_order": "none"}, "run_times": {"this_property": ["Our DFT code, r²SCAN+rVV10 single point with Bader charges (7 atoms, 252 k-points): 10 s on 16 vCPUs (AMD EPYC)."]}}